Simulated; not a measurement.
{"formula": "FeSbTe", "space_group": "P2_1/c", "property": "magnetic ground state among collinear orders", "method": {"name": "r²SCAN", "program": "dft", "known_error": "On metals of V to Ni other than oxides and halides in our tests, it told rightly whether a magnet has a net moment or is an antiferromagnet in 82 of 96, made strong magnets' net moments 14% too large on average, and gave moments to 13 of 22 that have no magnetic order. Its competing phases and elements may have used one too. Put on one zero, their energies agreed within 0.13 meV per atom in nine of ten, but about one magnetic run in fifty ended in another state."}, "notes": ["The moments are spins alone, and a site's is that within a sphere whose radius is about 0.4 of its atom's shortest bond.", "The values with spin–orbit coupling rest on a further run, with no atom moved and the spins started along c. All the others leave it out.", "r²SCAN can give a metal moments that are too large, or that the real one lacks, and can choose the wrong order."], "caution": "Some of these results are doubtful; see the notes after them.", "values": {"magnetic_order": "antiferromagnetic", "kind_of_order_is_decided_in_this_method": true, "net_moment_μB_per_formula_unit": 0.0, "site_moments_μB": {"Fe": [1.51, -1.51]}, "with_spin_orbit": {"sizes_of_spin_moments_μB": {"Fe": 1.52}}, "without_it_on_the_same_k_points": {"sizes_of_spin_moments_μB": {"Fe": 1.52}}, "list_of_orders": [{"order": "spins opposed in all of the Fe–Fe pairs at 3.47 Å, all at 3.96 Å and half at 4.56 Å", "energy_meV_per_magnetic_atom": -74}, {"order": "spins opposed in none of the Fe–Fe pairs at 3.47 Å, all at 3.96 Å and all at 4.56 Å", "energy_meV_per_magnetic_atom": -62}, {"order": "the ground state's order (spins opposed in none of the Fe–Fe pairs at 3.47 Å, none at 3.96 Å and all at 4.56 Å)", "energy_meV_per_magnetic_atom": -62}, {"order": "spins opposed in all of the Fe–Fe pairs at 3.47 Å, all at 3.96 Å and none at 4.56 Å", "energy_meV_per_magnetic_atom": -60}, {"order": "parallel spins (1.1 μB on Fe)", "energy_meV_per_magnetic_atom": 0}]}, "structure": {"cell": {"a": 6.573, "b": 6.41, "c": 6.565, "beta": 112.06}, "sites": [["Fe", "4e", 0.2474, 0.0008, 0.2469], ["Sb", "4e", 0.3581, 0.1459, 0.6417], ["Te", "4e", 0.1496, 0.6373, 0.3484]], "relaxed_in": "r²SCAN", "starting_structure": "a calculated one from the Materials Project"}, "ground_state": {"method": "r²SCAN", "program": "dft", "energy_above_hull_meV_per_atom": 82}, "notes_on_the_results": {"notes": ["By their coarse meshes of k-points, the list's energies can be several meV off.", "Spins are parallel out to 3.71 Å, and opposed in all of the Fe–Fe pairs at 4.59 Å and in none at 5.45 Å. The spins form alternating (010) layers, 3.2 Å apart.", "This is the lowest state found from 15 collinear starts. The list's distances and energies, per Fe, are from rougher runs with fewer k-points, on one structure close to the final one. With the two compared states relaxed and with the full k-points, this state lies 44 meV per Fe below parallel spins. The order that is lowest in the list was relaxed too, and ended clearly higher. The list leaves out further states, from −50 up.", "By our own fit to the orders' energies, the couplings compete. So a non-collinear order, which this search leaves out, may be lower.", "Parallel spins gain 64 meV per Fe over the state without moments, to which they first led, when they are relaxed from the opposed order's symmetrised structure and larger moments. That shifts atoms by up to 0.23 Å, and the gain includes any tilts or other moves that come with it. The comparison of the orders is with that state."]}}